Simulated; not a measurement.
{"formula": "Hf2IrPd", "space_group": "Cmcm", "property": "plasma frequency and Fermi velocity", "method": {"name": "r²SCAN", "program": "The DFT code and BoltzTraP2 26.3.1", "known_error": "In our tests on 28 metals, its plasma frequencies missed the measured ones by 13% in the median and were mostly too high, most of all in the magnets Fe and FeSn, at 1.7 and 2.6 times the measured."}, "notes": ["BoltzTraP2 interpolated the bands from 654 irreducible k-points. The sums over the Fermi surface are at 300 K, without spin–orbit coupling. The plasma frequency is Drude's, unscreened. All electrons are taken to have one mean free path λ, which isn't calculated. Correlations that make electrons heavier are left out."], "values": {"plasma_frequency_eV": 3.75, "rms_fermi_velocity_1e5_m_per_s": 4.28, "resistivity_times_mean_free_path_1e-16_ohm_m2": 16.7, "lowest_plasma_frequency_eV": 2.19, "highest_plasma_frequency_eV": 4.99, "resistivity_times_mean_free_path_along_best_axis_1e-16_ohm_m2": 9.9, "resistivity_times_mean_free_path_along_worst_axis_1e-16_ohm_m2": 40.6}, "structure": {"cell": {"a": 3.482, "b": 19.39, "c": 4.333}, "sites": [["Hf", "4c", 0, 0.0641, 0.25], ["Hf", "4c", 0, 0.8039, 0.25], ["Ir", "4c", 0, 0.6674, 0.25], ["Pd", "4c", 0, 0.4441, 0.25]], "relaxed_in": "r²SCAN", "starting_structure": "a calculated one from the Open Quantum Materials Database"}, "ground_state": {"method": "r²SCAN", "program": "dft", "energy_above_hull_meV_per_atom": 10, "magnetic_order": "none"}, "notes_on_the_results": {"notes": ["The plasma frequency is 4.99 eV along a, 3.54 along c and 2.19 along b, with a root mean square of 3.75. On their own k-mesh, these sums have 0.54 states per eV and atom at the Fermi level.", "The resistivity times λ is 9.90 × 10⁻¹⁶ Ω m² along a, 18.5 along c and 40.6 along b, with a harmonic mean of 16.7.", "The remaining notes are on the crystal's structure and ground state.", "The crystal lies 10 meV per atom above another structure of this formula, one built by analogy with a form of Hf₂CoPd, in space group C2/m."]}, "run_times": {"this_property": ["r²SCAN single point with band energies (8 atoms, 384 k-points, bands at 108 k-points): 82 s on 4 vCPUs (Intel Xeon).", "r²SCAN single point with band energies, 4 runs (8 atoms, 384 k-points): from 11 s (bands at 265 k-points) to 20 s (bands at 654 k-points) on 16 vCPUs (AMD EPYC), summing to 64 s.", "BoltzTraP2, band interpolation and Boltzmann transport, 3 runs (8 atoms): from 3 s (7 bands, 108 irreducible k-points) to 5 s (6 bands, 654 irreducible k-points) on 4 vCPUs (AMD EPYC), summing to 12 s.", "Together these used 23 vCPU-minutes."]}}